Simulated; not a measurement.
{"formula": "Sc2PdAl8", "space_group": "P4/mmm", "property": "electron–phonon coupling and superconductivity", "method": {"name": "Harmonic phonons and their coupling to the electrons by linear response in r²SCAN, without spin–orbit coupling, and then the isotropic Eliashberg equations, with an assumed μ* of 0.13, the conventional value (arXiv:cond-mat/9604124), which we take at the phonons' root mean square energy", "program": "dft", "known_error": "In our tests on 39 superconductors it gave 0.3 to 5.5 times the measured transition temperature, and typically 1.3 times, on 20 its λ was typically 1.5 times the value inferred from experiment, and a few metals that hardly superconduct, or don't, got transitions of up to 12 K."}, "notes": ["The mesh of phonons stands for a supercell 12 Å wide. The electrons' smearing of 0.4 eV, with which the phonons were calculated, can hide a weak charge-density wave. For the sums over the Fermi surface, the phonons and their coupling were interpolated onto a much denser mesh.", "With an eighth of the points on the mesh for the Fermi surface, λ comes out within 1%. The full mesh's density of states is within 3% of the converged one. The phonons' own mesh wasn't refined. At q = (0, 0, 0.5), q = (0.5, 0, 0.5) and q = (0.5, 0.5, 0.5) in the reciprocal axes of the cell that is given, where a distortion would double the primitive cell, the phonons are merely interpolated, so an instability there could be missed.", "A transition temperature of zero means that none was found down to 0.1 K."], "values": {"electron_phonon_coupling_lambda": 0.25, "lambda_by_the_element_that_moves": {"Sc": 0.05, "Pd": 0.03, "Al": 0.17}, "three_lowest_branches_share_of_lambda_percent": 12, "most_strongly_coupled_share_of_the_zone_that_gives_half_of_lambda_percent": 47, "superconducting_temperature_K": 0.0, "superconducting_temperature_at_other_mu_star_K": {"0.10": 0, "0.16": 0}, "superconducting_temperature_anisotropic_K": 0.0, "sommerfeld_coefficient_with_phonon_enhancement_mJ_per_K2_per_mol_of_formula_units": 9.4, "states_of_both_spins_at_fermi_level_per_eV_per_atom": 0.29, "plasma_energy_eV": 4.9, "root_mean_square_fermi_speed_1e6_m_per_s": 0.74, "coupling_weighted_logarithmic_mean_phonon_energy_meV": 26, "coupling_weighted_root_mean_square_phonon_energy_meV": 29, "lambda_times_mean_square_phonon_energy_meV2": 210, "phonon_energy_below_which_half_of_lambda_lies_meV": 28, "highest_phonon_energy_meV": 48}, "structure": {"cell": {"a": 4.173, "c": 10.821}, "sites": [["Sc", "2g", 0, 0, 0.3147], ["Pd", "1a", 0, 0, 0], ["Al", "2e", 0, 0.5, 0.5], ["Al", "2h", 0.5, 0.5, 0.3093], ["Al", "4i", 0, 0.5, 0.1311]], "relaxed_in": "r²SCAN", "starting_structure": "a calculated one from the Alexandria database"}, "ground_state": {"method": "r²SCAN", "program": "dft", "energy_above_hull_meV_per_atom": 11, "magnetic_order": "none"}, "run_times": {"this_property": ["r²SCAN single point, 2 runs (11 atoms): 5 s (64 k-points) and 10 s (432 k-points) on 4 vCPUs (Intel Xeon).", "r²SCAN relaxation (11 atoms, 196 k-points, 4 steps): 9 s on 16 vCPUs (Intel Xeon).", "r²SCAN DFPT electron–phonon coupling with its ground state, Boltzmann resistivity and Eliashberg equations (11 atoms, 216 k-points, 8-point q-mesh, 4,096-point fine k- and q-mesh): 22 min on 60 vCPUs (Intel Xeon).", "Together these used 22 vCPU-hours."]}}